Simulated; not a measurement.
{"formula": "ZrFe2P2", "space_group": "I4/mmm", "property": "relaxed structure and formation energy", "method": {"name": "r²SCAN", "program": "dft", "known_error": "On magnetic metals in our tests, it missed measured formation enthalpies by 0.08 eV per atom and volumes by 2% on average. Its competing phases and elements may have used one too. Put on one zero, their energies agreed within 0.13 meV per atom in nine of ten, but about one magnetic run in fifty ended in another state."}, "notes": ["A learned potential took the relaxation's first steps, and DFT finished it. No distortion of lower symmetry was looked for, except any that an order of spins or orbitals brings, so the crystal may be unstable against one.", "The hull is built from a list of measured and predicted phases of these elements, in the same method. Most of those were relaxed by a learned potential and then loosely by DFT, which in a few left the potential's cell as it was.", "In our tests the cohesive energies of 22 transition metals missed by 0.4 eV per atom on average, and a compound carries its elements' errors in proportion.", "The states at the Fermi level are averaged over about 0.1 eV.", "The formation energy is relative to ω-Zr (lower in r²SCAN than its usual form), ferromagnetic bcc Fe and black P (measured enthalpies usually start from red P or else from white P, which lies higher).", "Our list of phases has no other structure of this formula, so none was compared.", "r²SCAN puts the magnetic metals Cr, Fe and Co too low in energy beside many of their compounds, so one that has been made can seem unstable, most of all where that element is among its competing phases. In our tests, the formation energies of CoSb, Co₂P, Zr₂Co, HfCo₂, FeGe, FeSi and Cr₃Si lay about 0.1 to 0.2 eV per atom above measured ones, but those of Pt's alloys with Cr or Fe (CrPt₃, FePt, FePt₃ and Fe₃Pt) lay about as far below.", "In square sheets of Fe in tetrahedra, r²SCAN gives moments that are too large, and often a gap. Real crystals with such sheets are mostly metals, with smaller moments or, as in FeSe and LiFeAs, no magnetic order."], "caution": "Some of these results are doubtful; see the notes after them.", "values": {"formation_energy_eV_per_atom": -0.793, "energy_above_hull_meV_per_atom": 46, "cohesive_energy_eV_per_atom": 5.15, "band_gap_eV": 0.0, "states_at_fermi_level_per_eV_per_atom": 0.36, "unenhanced_sommerfeld_coefficient_mJ_per_K2_per_mol_of_atoms": 0.85, "density_g_per_cm3": 6.98, "volume_Å3_per_atom": 12.6, "magnetic_order": "antiferromagnetic", "kind_of_order_is_decided_in_this_method": false, "net_moment_μB_per_formula_unit": 0.0, "dimensions_of_bonding": 3, "is_polar": false, "nearest_neighbours_Å": {"Fe–P": 2.17, "Zr–P": 2.87}, "neighbours": {"Zr": "8 P at 2.87 Å, 8 Fe at 2.95 Å and 4 Zr at 3.71 Å [2 more P at 3.43 Å]", "Fe": "4 P at 2.17 Å, 4 Fe at 2.62 Å and 4 Zr at 2.95 Å [FeP₄ tetrahedron, angles 106 to 117°]", "P": "4 Fe at 2.17 Å, 1 P at 2.32 Å and 4 Zr at 2.87 Å"}, "lowest_mixture_of_other_formulas": [{"formula": "ZrFe5P3", "space_group": "P2_1/m", "share_of_atoms": 0.6, "formation_energy_eV_per_atom": -0.606, "structure_is_from": "our own calculations"}, {"formula": "ZrP", "space_group": "P6_3/mmc", "share_of_atoms": 0.267, "formation_energy_eV_per_atom": -1.557, "structure_is_from": "the Materials Project"}, {"formula": "FeP", "space_group": "Pnma", "share_of_atoms": 0.133, "formation_energy_eV_per_atom": -0.45, "structure_is_from": "the Materials Project"}], "energy_above_that_mixture_meV_per_atom": 46}, "structure": {"cell": {"a": 3.705, "c": 9.18}, "sites": [["Zr", "2a", 0, 0, 0], ["Fe", "4d", 0, 0.5, 0.25], ["P", "4e", 0, 0, 0.3737]], "relaxed_in": "r²SCAN", "before_relaxation": {"source": "a calculated one, made by putting other elements into a structure from the Materials Project or the Crystallography Open Database and relaxing it with the learned potential PET-OMat", "space_group": "I4/mmm", "cell": {"a": 3.718, "c": 9.28}, "sites": [["Zr", "2a", 0, 0, 0], ["Fe", "4d", 0, 0.5, 0.25], ["P", "4e", 0, 0, 0.3746]]}}, "notes_on_the_results": {"notes": ["Through its 8 P, Zr shares faces with 4 Zr, edges with 4 Zr and 8 Fe, and corners with 16 Fe. Through its 4 P, Fe shares edges with 4 Zr and 4 Fe, and corners with 8 Zr and 4 Fe (Fe–P–Fe 117°).", "The relaxed crystal is itself among the listed phases, one from OQMD.", "The magnetic order is undecided, since the lowest states are too close to rank with confidence. DFT often gives a metal weak moments that the real one lacks, so this one's may not be real."]}, "run_times": {"relaxation_and_ground_state": ["r²SCAN single point, 17 runs: from 5 s (5 atoms, 512 k-points, light settings) to 39 s (10 atoms, 726 k-points, spin-polarised) on 4 vCPUs (AMD EPYC), summing to 3.8 min.", "r²SCAN single point, 5 runs (spin-polarised): from 8 s (20 atoms, 128 k-points, light settings) to 15 s (10 atoms, 784 k-points) on 16 vCPUs (AMD EPYC), summing to 61 s.", "r²SCAN relaxation, 4 runs (5 atoms): from 10 s (576 k-points, 5 steps) to 23 s (512 k-points, spin-polarised, 8 steps) on 4 vCPUs (AMD EPYC), summing to 64 s.", "r²SCAN relaxation, 4 runs (10 atoms, spin-polarised): from 18 s (256 k-points, 8 steps) to 33 s (784 k-points, 5 steps) on 16 vCPUs (AMD EPYC), summing to 91 s.", "r²SCAN single point with band energies (10 atoms, 784 k-points, bands at 178 k-points, spin-polarised): 22 s on 16 vCPUs (AMD EPYC).", "Together these used 66 vCPU-minutes."]}}